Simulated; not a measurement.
{"formula": "LiMgPdSb", "space_group": "F-43m", "property": "Mössbauer parameters", "of": {"nucleus": "121Sb"}, "method": {"name": "r²SCAN", "program": "dft", "known_error": "In our tests its isomer shifts missed 16 measured ones by 0.5 mm/s on average, and its quadrupole couplings missed 83 measured ones of various elements, three of them Sb's, by 10% in the median."}, "notes": ["The parameters are for atoms at rest. Velocities are for the γ ray of 37.13 keV.", "The isomer shift is against InSb, from the density at the nucleus by a straight line that is fitted to the measured shifts of 16 sites. In our tests that line put InSb itself at +0.47 mm/s, and not at zero. How well it ranks similar crystals hasn't been tested.", "The values leave out spin–orbit coupling."], "structure": {"cell": {"a": 6.503}, "sites": [["Li", "4a", 0, 0, 0], ["Mg", "4c", 0.25, 0.25, 0.25], ["Pd", "4b", 0.5, 0.5, 0.5], ["Sb", "4d", 0.75, 0.75, 0.75]], "relaxed_in": "r²SCAN", "starting_structure": "a calculated one from the Materials Project"}, "values": {"sites": {"Sb": {"isomer_shift_mm_per_s": 1.71, "quadrupole_coupling_mm_per_s": 0}}}, "ground_state": {"method": "r²SCAN", "program": "dft", "energy_above_hull_meV_per_atom": 91, "magnetic_order": "none"}, "notes_on_the_results": {"notes": ["By Löwdin's projections, Sb's valence shell holds 1.65 s and 4.43 p electrons. These counts move charge from anions to cations, so they compare only between sites with like neighbours, and to about 0.03 electron. In a few test crystals an s electron was worth about −19 mm/s of shift, and a p electron +1."]}, "run_times": {"this_property": ["r²SCAN single point with electric field gradients, 2 runs (4 atoms): 17 s (18×18×18 k-mesh) and 26 s (24×24×24 k-mesh) on 4 vCPUs (AMD EPYC).", "r²SCAN single point (4 atoms, 15×15×15 k-mesh): 14 s on 4 vCPUs (AMD EPYC).", "Together these used 3.8 vCPU-minutes."]}}